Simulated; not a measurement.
{"formula": "Rb2PbPu3O12", "space_group": "P-1", "property": "Bader charges", "method": {"name": "r²SCAN+U (U = 1 eV on Pu), with Bader's analysis of the density", "program": "our DFT code", "known_error": "In our tests on over 100 crystals, our DFT code's and VASP's mean charges of an element differed by 0.01 e in the median, and by about 0.3 e at most, in perchlorates, where our DFT code's match a calculation with all the electrons."}, "notes": ["Sites are numbered by element in the order of the structure's list, and are given only where an element's atoms differ by 0.05 e or more.", "A Bader charge is not an oxidation state: in a salt it's usually smaller, and in an alloy it also counts how the atoms share the space.", "Our own script averages the atoms' charges, and gives any maximum of the density on a bond between two like atoms of a non-metal or metalloid to those atoms.", "The values leave out spin–orbit coupling.", "The remaining notes are on the crystal's structure and ground state.", "An order of f orbitals can distort a crystal far more here than it really does.", "With spin–orbit coupling a gap in r²SCAN+U is usually too narrow, so it needn't be nearer the real one than the gap without.", "r²SCAN+U can choose the wrong magnetic order, or give one to a crystal that really has none."], "caution": "The crystal's structure or ground state is in some doubt; see the notes after the results.", "structure": {"cell": {"a": 7.206, "b": 7.332, "c": 7.346, "alpha": 65.25, "beta": 65.02, "gamma": 65.05}, "sites": [["Rb", "2i", 0.3424, 0.3961, 0.3998], ["Pb", "1a", 0, 0, 0], ["Pu", "1b", 0, 0, 0.5], ["Pu", "1c", 0, 0.5, 0], ["Pu", "1d", 0.5, 0, 0], ["O", "2i", 0.0031, 0.6871, 0.6841], ["O", "2i", 0.199, 0.9821, 0.6037], ["O", "2i", 0.2037, 0.5983, 0.9808], ["O", "2i", 0.2261, 0.2558, 0.8799], ["O", "2i", 0.2339, 0.8775, 0.2549], ["O", "2i", 0.4953, 0.1368, 0.1513]], "relaxed_in": "r²SCAN+U (U = 1 eV on Pu)", "starting_structure": "a calculated one from the Alexandria database"}, "values": {"mean_charges_e": {"Rb": 0.91, "Pb": 1.51, "Pu": 2.76, "O": -0.97}, "charges_of_unlike_sites_e": {"O1": -1.03, "O2": -0.88, "O3": -0.88, "O4": -1.08, "O5": -1.08, "O6": -0.84}, "mean_basin_volumes_Å3": {"Rb": 28.3, "Pb": 20.7, "Pu": 13.6, "O": 15.6}}, "ground_state": {"method": "r²SCAN+U", "program": "our DFT code", "energy_above_hull_meV_per_atom": 66, "magnetic_order": "ferrimagnetic", "kind_of_order_is_decided_in_this_method": false}, "notes_on_the_results": {"notes": ["The remaining notes are on the crystal's structure and ground state.", "The crystal's relaxation moved far from the starting structure.", "The crystal's relaxation began in space group R-3m with 18 atoms in the primitive cell, and didn't keep that symmetry.", "The ground state's moments on plutonium are the spins alone, without the orbital moments that spin–orbit coupling brings. The real moments on plutonium, and their order, may be quite different, or they may vanish.", "The magnetic order is undecided, since the lowest states are too close to rank with confidence.", "The gap depends on the order: in r²SCAN+U and on the same k-points, another state, with opposed spins and no net moment, has a gap that is 0.06 eV wider."]}, "run_times": {"this_property": ["Our DFT code, r²SCAN+U single point with Bader charges (18 atoms, 144 k-points, spin-polarised): 93 s on 16 vCPUs (Intel Xeon)."]}}